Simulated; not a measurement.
{"formula": "YBi2FeO6", "space_group": "R3", "property": "magnetocrystalline anisotropy and orbital moments", "method": {"name": "r²SCAN with spin–orbit coupling, in the projected form, by second variation", "program": "dft", "known_error": "On insulators with first-row d³ or high-spin d⁵ ions in our tests, it missed the measured anisotropy by up to 0.35 meV per magnetic atom. On eight of those in the DFT code, second variation missed by up to 0.13 meV, which was half of that crystal's measured value, and gave the wrong sign for one with a tiny anisotropy. r²SCAN has no unique form for spins that can tilt. On 60 random magnets with small cells, in the DFT code but with older PAW data and coarser k-meshes, the spin–orbit part in its multicollinear form, which we trust less, differed from the projected form's by a median of 21%, and had the other sign for 6. In the projected form, second variation came within 10% of self-consistent runs for 56 of the 58 of those that had both."}, "notes": ["With so heavy an element, second variation can be a third off a self-consistent result.", "The anisotropy is for 0 K, and includes the dipolar energy. We haven't tested the orbital moments against measurements.", "An element's sites are numbered as they come in the structure.", "The remaining notes are on the crystal's structure and ground state.", "In our tests on oxides, the gap in r²SCAN with a U missed measured ones by 0.5 eV on average, and was about as often too wide as too narrow.", "r²SCAN+U can choose the wrong magnetic order, or give one to a crystal that really has none."], "values": {"anisotropy_constant_MJ_per_m3": 0.12, "anisotropy_energy_meV_per_magnetic_atom": 0.1, "easy_axis": "[−0.18 −0.21 1]", "hard_axis": "[1 0.61 0.02]", "direction_is_clear_of_the_known_error": false, "orbital_moments_μB": {"spins along [−0.18 −0.21 1]": {"Fe": 0.015}, "spins along [−0.17 1 0.02]": {"Fe": 0.016}}}, "structure": {"cell": {"a": 5.824, "c": 14.546}, "sites": [["Y", "3a", 0, 0, 0], ["Bi", "3a", 0, 0, 0.218], ["Bi", "3a", 0, 0, 0.716], ["Fe", "3a", 0, 0, 0.5039], ["O", "9b", 0.0119, 0.4272, 0.7778], ["O", "9b", 0.05, 0.763, 0.6053]], "relaxed_in": "r²SCAN+U (U = 2.5 eV on Fe)", "starting_structure": "a calculated one from the Alexandria database"}, "ground_state": {"method": "r²SCAN+U", "program": "dft", "energy_above_hull_meV_per_atom": 87, "magnetic_order": "antiferromagnetic"}, "notes_on_the_results": {"notes": ["In the calculated order, spins are opposed in 2/3 of the Fe–Fe pairs at 5.82 Å and in 1/3 at 5.90 Å. The real crystal's pattern can be another.", "Spin–orbit coupling is added to the collinear state by second variation. In r²SCAN the spin moments within atomic spheres are Fe ±3.90, O1 ±0.13, O2 ±0.07 μB. This calculation leaves out the U, so its moments and gap differ from the ground state's. Without spin–orbit coupling, and on a rough k-mesh, the gap is about 2.1 eV.", "The easiest direction comes out as [−0.18 −0.21 1]. Spins along [−0.17 1 0.02] cost 0.103 meV per magnetic atom more, and along [1 0.61 0.02], the hardest, 0.184. The barrier between the first two is K = 0.116 MJ/m³. In our tests on insulators semilocal functionals have missed by as much as this K, so which direction is easiest is in some doubt. The order has less symmetry than the crystal, and this is for the domain whose spins are reversed by the shortest step along [110] and kept by that along b.", "In meV per magnetic atom, the energy along [−0.17 1 0.02] less that along [−0.18 −0.21 1] is made of +0.111 from spin–orbit coupling in second variation and −0.008 from the dipolar fields between the atoms (without a sample's shape). Half the change in each element's spin–orbit energy is Y −0.010, Bi +0.047, Fe +0.065, O +0.012. That splits what two elements cause together equally between them, and would add up to the first part if second order were exact.", "Orbital moments are means over a site's atoms, projected on orthogonalised (Löwdin) atomic orbitals, in second variation, and positive where parallel to the atom's spin.", "The dipolar part is summed over the spin density of the run without spin–orbit coupling. It leaves out each atom's field on itself, taking an atom to be all the points that lie nearest to it. With touching spheres as the atoms, it would be −0.005 meV per magnetic atom, in place of −0.008.", "In its projected form, r²SCAN sees the spin density only along the direction that is being tested, so a tilt of the spins away from that direction has no exchange field.", "The finest k-mesh has 256 points, with a smearing of 0.05 eV. The directions are compared by their free energies at that smearing. The PAW data and the cutoff, of 594 eV, are the defaults of the DFT code."]}, "run_times": {"this_property": ["r²SCAN single point (20 atoms, 32 k-points, spin-polarised): 53 s on 4 vCPUs (Intel Xeon).", "NumPy and SciPy, dipolar sum over the spin density: 23 s on 4 vCPUs (Intel Xeon).", "r²SCAN single point with force-theorem magnetic anisotropy, continued from the converged state, 2 runs (20 atoms, 32 k-points, spin-polarised): 2.2 min and 7.8 min (256-point k-mesh for the non-self-consistent bands) on 4 vCPUs (Intel Xeon).", "Together these used 45 vCPU-minutes."]}}